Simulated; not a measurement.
{"material": "Al(111) on LaAlO₃(10−14) (rhombohedral perovskite structure)", "family": "metal films on ceramics with which they would react", "design": {"metal": "Al(111)", "substrate": "LaAlO3(10-14)"}, "interface": "Al(111) on LaAlO₃(10−14) (rhombohedral perovskite structure)", "metal_structure": "fcc", "model": "A clean film on a clean face, at 0 K. It is strained to a common cell with at least six of its atoms to a layer, and never to a smaller one or a multiple of that, even where the two lattices match, so it usually meets the face at many different sites. The work of adhesion is the work to part them, or twice the metal's surface energy if that is less. The contact angle follows from it by the Young–Dupré equation.", "method": "r²SCAN+rVV10 with PAW at 450 eV, in the DFT code. The learned potential PET-MAD searched for the face's reconstruction and the film's placing, and DFT relaxed the lowest that it found, with the ceramic's lower half held and the film's outer layers rigid. There is no dipole correction. Each material's crystal and surface energy, and an insulator's band edges, were calculated once beforehand, and aren't among this design's timed runs.", "check_against_measurements": {"summary": "This method failed its check. On 45 pairs that would react, changes in the work of adhesion were 1.3 J/m² from those of liquid drops, mostly read at second hand, where 0.45 was allowed and predicting none gives 0.94. Under half of the large changes had the right sign. The drops' works were divided by 0.78, for temperature. A real drop lies on the products of its reaction, while this film lies on the unreacted crystal. The angle was not scored, and the height and any barrier are unchecked.", "properties": {}}, "work_of_adhesion_J_per_m2": 1.18, "work_to_part_J_per_m2": 1.18, "work_to_part_before_sides_relax_J_per_m2": 1.65, "work_to_part_by_PET_MAD_J_per_m2": 1.05, "given_back_as_sides_relax_J_per_m2": {"film": 0.24, "ceramic": 0.24}, "contact_angle_degrees": 82, "metal_surface_energy_J_per_m2": 1.03, "ceramic_surface_energy_mean_of_both_faces_J_per_m2": 1.85, "first_layer_above_highest_ceramic_atom_angstrom": 2.07, "first_layer_to_nearest_ceramic_atom": {"Al–O": {"least_angstrom": 1.82, "mean_angstrom": 2.78, "film_atoms": 12, "film_atoms_near_the_least": 4, "near_means_within_angstrom": 0.35}, "Al–La": {"least_angstrom": 3.36, "mean_angstrom": 3.62, "film_atoms": 12, "film_atoms_near_the_least": 8, "near_means_within_angstrom": 0.35}, "Al–Al": {"least_angstrom": 3.13, "mean_angstrom": 3.75, "film_atoms": 12, "film_atoms_near_the_least": 5, "near_means_within_angstrom": 0.35}}, "in_the_top_angstrom_of_a_cell_of_the_bare_face": "4 O and 2 La", "area_angstrom2": 81.0, "film_principal_strains": [0.032, -0.0512], "angle_as_laid_between_film_shortest_in_plane_bond_and_face_shortest_repeat_degrees": 0.0, "k_mesh": [5, 2, 1], "electron_barrier_with_HSE06_edges_eV": 1.05, "ceramic_HSE06_gap_on_its_mesh_eV": 5.29, "barrier_range_over_the_middle_atoms_eV": 0.27, "barrier_definition": "The bulk's HSE06 conduction edge, lined up on the electrostatic potential at the slab's middle atoms, less the slab's r²SCAN+rVV10 Fermi level. The range is the span of those atoms' line-ups. That span is between single sites of a thin, relaxed slab, and isn't the mean's error. In 173 test designs the innermost atoms alone moved the mean by at most about 0.25 eV.", "bulk_HSE06_and_r2SCAN_edges_seconds_on_16_CPUs": 36, "crystals": ["LaAlO₃ is indexed in R-3c, with a = 5.353 Å, c = 13.077 Å, as DFT relaxed it. It started from the Crystallography Open Database's entry 1521190, which PET-MAD relaxed first."], "structure_relaxed_by_PET_MAD": {"cell_angstrom": [[-3.093, 4.37, 0.0], [-12.348, -8.739, 0.0], [0.0, 0.0, 30.543]], "elements": ["O", "O", "O", "O", "La", "La", "Al", "Al", "Al", "Al", "La", "La", "O", "O", "O", "O", "O", "O", "O", "O", "O", "O", "O", "O", "La", "La", "La", "La", "Al", "Al", "Al", "Al", "O", "O", "O", "O", "O", "O", "O", "O", "O", "O", "O", "O", "La", "La", "La", "La", "Al", "Al", "Al", "Al", "O", "O", "O", "O", "O", "O", "O", "O", "O", "O", "O", "O", "La", "La", "Al", "Al", "La", "La", "Al", "Al", "O", "O", "O", "O", "O", "O", "O", "O", "Al", "Al", "Al", "Al", "Al", "Al", "Al", "Al", "Al", "Al", "Al", "Al", "Al", "Al", "Al", "Al", "Al", "Al", "Al", "Al", "Al", "Al", "Al", "Al", "Al", "Al", "Al", "Al", "Al", "Al", "Al", "Al", "Al", "Al", "Al", "Al", "Al", "Al", "Al", "Al", "Al", "Al", "Al", "Al", "Al", "Al", "Al", "Al"], "positions_angstrom": [[-5.192, 0.827, 5.5], [-11.366, -3.542, 5.5], [-7.125, -2.988, 5.5], [-13.299, -7.357, 5.5], [-6.18, -1.087, 6.442], [-12.354, -5.456, 6.442], [-6.291, -4.184, 6.59], [-12.465, -8.553, 6.59], [-6.043, 2.012, 6.59], [-12.217, -2.358, 6.59], [-3.085, 1.086, 6.442], [-9.259, -3.283, 6.442], [-7.694, 1.06, 6.476], [-13.868, -3.309, 6.476], [-1.564, -1.055, 6.476], [-7.738, -5.425, 6.476], [-3.945, -1.035, 7.612], [-10.119, -5.405, 7.612], [-2.294, 3.178, 7.612], [-8.467, -1.192, 7.612], [-5.43, 1.244, 8.087], [-11.604, -3.126, 8.087], [-6.812, -3.35, 8.087], [-12.986, -7.72, 8.087], [-1.53, -1.082, 9.212], [-7.704, -5.452, 9.212], [-7.708, 1.101, 9.212], [-13.882, -3.268, 9.212], [-4.616, 0.005, 9.183], [-10.79, -4.365, 9.183], [-7.71, -2.17, 9.183], [-13.883, -6.54, 9.183], [-3.015, 1.014, 9.175], [-9.189, -3.355, 9.175], [-6.226, -0.996, 9.175], [-12.399, -5.365, 9.175], [-2.43, 3.291, 10.459], [-8.604, -1.079, 10.459], [-3.884, -1.201, 10.459], [-10.058, -5.57, 10.459], [-5.257, 1.106, 10.608], [-11.431, -3.263, 10.608], [-6.884, -3.141, 10.608], [-13.058, -7.511, 10.608], [-6.149, -1.073, 11.802], [-12.322, -5.441, 11.796], [-3.07, 1.098, 11.8], [-9.227, -3.248, 11.802], [-6.159, -4.367, 11.869], [-12.32, -8.741, 11.877], [-6.147, 2.215, 11.868], [-12.334, -2.148, 11.879], [-7.636, 1.024, 11.915], [-13.811, -3.345, 11.939], [-1.583, -0.984, 11.9], [-7.75, -5.361, 11.899], [-3.947, -1.02, 13.023], [-10.104, -5.331, 13.016], [-2.302, 3.117, 13.016], [-8.453, -1.199, 13.024], [-6.825, -3.354, 13.466], [-12.958, -7.766, 13.502], [-5.387, 1.265, 13.467], [-11.602, -3.053, 13.504], [-1.486, -1.073, 14.655], [-7.718, -5.394, 14.66], [-4.527, -0.096, 14.455], [-10.736, -4.406, 14.418], [-7.673, 1.106, 14.521], [-13.849, -3.26, 14.657], [-7.767, -2.051, 14.452], [-13.916, -6.473, 14.412], [-3.009, 1.021, 14.558], [-9.202, -3.269, 14.557], [-6.175, -1.025, 14.479], [-12.358, -5.386, 14.411], [-14.658, -5.368, 15.638], [-8.572, -0.855, 15.61], [-3.75, -1.311, 15.613], [-10.026, -5.531, 15.643], [-9.545, -2.94, 18.186], [-10.961, -0.668, 18.256], [-12.307, -3.43, 18.01], [-14.183, -5.431, 17.392], [-13.524, -1.065, 17.411], [-15.396, -3.072, 18.04], [-16.751, -5.86, 18.224], [-18.125, -8.374, 18.048], [-18.169, -3.571, 18.197], [-19.352, -5.922, 17.412], [-8.362, -0.588, 17.401], [-9.606, 1.858, 18.056], [-8.194, -1.758, 20.377], [-9.724, 0.427, 20.44], [-11.026, -2.197, 20.44], [-12.362, -4.684, 20.415], [-12.578, -0.007, 20.476], [-13.874, -2.456, 20.289], [-15.179, -4.961, 20.362], [-16.527, -7.512, 20.432], [-16.743, -2.78, 20.44], [-18.083, -5.33, 20.476], [-19.326, -7.935, 20.44], [-20.821, -5.733, 20.309], [-6.914, -0.802, 22.74], [-8.46, 1.383, 22.74], [-9.745, -1.166, 22.74], [-11.03, -3.715, 22.74], [-11.291, 1.019, 22.74], [-12.576, -1.53, 22.74], [-13.861, -4.079, 22.74], [-15.146, -6.628, 22.74], [-15.407, -1.894, 22.74], [-16.692, -4.443, 22.74], [-17.977, -6.992, 22.74], [-19.523, -4.807, 22.74], [-9.658, -2.744, 25.043], [-11.204, -0.559, 25.043], [-12.489, -3.108, 25.043], [-13.774, -5.657, 25.043], [-14.035, -0.923, 25.043], [-15.32, -3.472, 25.043], [-16.605, -6.021, 25.043], [-17.89, -8.57, 25.043], [-18.151, -3.836, 25.043], [-19.436, -6.385, 25.043], [-8.373, -0.195, 25.043], [-9.919, 1.99, 25.043]]}, "structure_relaxed_by_DFT": {"cell_angstrom": [[-3.093, 4.37, 0.0], [-12.348, -8.739, 0.0], [0.0, 0.0, 30.543]], "elements": ["O", "O", "O", "O", "La", "La", "Al", "Al", "Al", "Al", "La", "La", "O", "O", "O", "O", "O", "O", "O", "O", "O", "O", "O", "O", "La", "La", "La", "La", "Al", "Al", "Al", "Al", "O", "O", "O", "O", "O", "O", "O", "O", "O", "O", "O", "O", "La", "La", "La", "La", "Al", "Al", "Al", "Al", "O", "O", "O", "O", "O", "O", "O", "O", "O", "O", "O", "O", "La", "La", "Al", "Al", "La", "La", "Al", "Al", "O", "O", "O", "O", "O", "O", "O", "O", "Al", "Al", "Al", "Al", "Al", "Al", "Al", "Al", "Al", "Al", "Al", "Al", "Al", "Al", "Al", "Al", "Al", "Al", "Al", "Al", "Al", "Al", "Al", "Al", "Al", "Al", "Al", "Al", "Al", "Al", "Al", "Al", "Al", "Al", "Al", "Al", "Al", "Al", "Al", "Al", "Al", "Al", "Al", "Al", "Al", "Al", "Al", "Al"], "positions_angstrom": [[-5.192, 0.827, 5.5], [-11.366, -3.542, 5.5], [-7.125, -2.988, 5.5], [-13.299, -7.357, 5.5], [-6.18, -1.087, 6.442], [-12.354, -5.456, 6.442], [-6.291, -4.184, 6.59], [-12.465, -8.553, 6.59], [-6.043, 2.012, 6.59], [-12.217, -2.358, 6.59], [-3.085, 1.086, 6.442], [-9.259, -3.283, 6.442], [-7.694, 1.06, 6.476], [-13.868, -3.309, 6.476], [-1.564, -1.055, 6.476], [-7.738, -5.425, 6.476], [-3.945, -1.035, 7.612], [-10.119, -5.405, 7.612], [-2.294, 3.178, 7.612], [-8.467, -1.192, 7.612], [-5.43, 1.244, 8.087], [-11.604, -3.126, 8.087], [-6.812, -3.35, 8.087], [-12.986, -7.72, 8.087], [-1.53, -1.082, 9.212], [-7.704, -5.452, 9.212], [-7.708, 1.101, 9.212], [-13.882, -3.268, 9.212], [-4.616, 0.005, 9.183], [-10.79, -4.365, 9.183], [-7.71, -2.17, 9.183], [-13.883, -6.54, 9.183], [-3.015, 1.014, 9.175], [-9.189, -3.355, 9.175], [-6.226, -0.996, 9.175], [-12.399, -5.365, 9.175], [-2.43, 3.291, 10.459], [-8.604, -1.079, 10.459], [-3.884, -1.201, 10.459], [-10.058, -5.57, 10.459], [-5.257, 1.106, 10.608], [-11.431, -3.263, 10.608], [-6.884, -3.141, 10.608], [-13.058, -7.511, 10.608], [-6.153, -1.078, 11.838], [-12.328, -5.444, 11.82], [-3.077, 1.086, 11.85], [-9.228, -3.245, 11.852], [-6.169, -4.365, 11.878], [-12.333, -8.742, 11.882], [-6.14, 2.213, 11.877], [-12.323, -2.144, 11.884], [-7.633, 1.019, 11.889], [-13.807, -3.35, 11.913], [-1.593, -0.974, 11.847], [-7.758, -5.351, 11.845], [-3.944, -1.011, 13.02], [-10.104, -5.322, 13.009], [-2.317, 3.111, 13.014], [-8.462, -1.204, 13.025], [-6.843, -3.353, 13.422], [-12.97, -7.762, 13.452], [-5.364, 1.274, 13.427], [-11.586, -3.036, 13.464], [-1.481, -1.096, 14.693], [-7.73, -5.381, 14.709], [-4.533, -0.099, 14.474], [-10.751, -4.398, 14.414], [-7.681, 1.102, 14.499], [-13.859, -3.257, 14.599], [-7.766, -2.051, 14.47], [-13.91, -6.478, 14.409], [-3.0, 1.013, 14.536], [-9.21, -3.269, 14.536], [-6.18, -1.022, 14.407], [-12.37, -5.372, 14.336], [-14.616, -5.362, 15.638], [-8.56, -0.833, 15.609], [-3.761, -1.34, 15.608], [-10.088, -5.533, 15.646], [-9.574, -2.887, 17.931], [-11.022, -0.635, 18.054], [-12.28, -3.302, 17.782], [-14.04, -5.465, 17.367], [-13.701, -1.026, 17.388], [-15.45, -3.175, 17.809], [-16.692, -5.863, 18.039], [-17.966, -8.352, 17.725], [-18.184, -3.623, 17.95], [-19.37, -6.059, 17.402], [-8.329, -0.48, 17.395], [-9.711, 1.834, 17.736], [-8.225, -1.777, 20.102], [-9.744, 0.418, 20.153], [-11.067, -2.207, 20.195], [-12.399, -4.734, 20.064], [-12.646, -0.024, 20.195], [-13.899, -2.485, 20.072], [-15.193, -4.976, 20.131], [-16.565, -7.55, 20.181], [-16.788, -2.809, 20.162], [-18.134, -5.372, 20.202], [-19.366, -7.953, 20.062], [-20.869, -5.754, 20.048], [-6.934, -0.822, 22.461], [-8.48, 1.363, 22.461], [-9.765, -1.186, 22.461], [-11.05, -3.734, 22.461], [-11.311, 0.999, 22.461], [-12.596, -1.55, 22.461], [-13.881, -4.099, 22.461], [-15.166, -6.648, 22.461], [-15.427, -1.914, 22.461], [-16.712, -4.463, 22.461], [-17.997, -7.012, 22.461], [-19.543, -4.827, 22.461], [-9.678, -2.764, 24.764], [-11.224, -0.579, 24.764], [-12.509, -3.128, 24.764], [-13.794, -5.677, 24.764], [-14.055, -0.943, 24.764], [-15.34, -3.492, 24.764], [-16.625, -6.041, 24.764], [-17.909, -8.59, 24.764], [-18.171, -3.856, 24.764], [-19.456, -6.405, 24.764], [-8.393, -0.215, 24.764], [-9.939, 1.97, 24.764]]}, "notes_on_the_results": {"warnings": ["By PET-MAD's energies of known phases, these two would react, by 0.05 eV an atom. This is their contact before any new phase has grown."]}, "run_times": ["search of a film's placings with PET-MAD (128 atoms): 112 s on 16 vCPUs (AMD EPYC).", "r²SCAN+rVV10 relaxation of a slab, 5 runs (48 to 128 atoms): 70 to 342 s each on 16 vCPUs (AMD EPYC, Intel Xeon).", "r²SCAN+rVV10 levels of a slab (128 atoms): 69 s on 16 vCPUs (Intel Xeon)."]}